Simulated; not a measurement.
{"material": "amorphous Sc₀.₉Zr₀.₁O₁.₅₅ on Si", "family": "amorphous insulators on silicon, germanium and other cubic channels", "design": {"channel": "Si", "host": "Sc", "guest": "Zr", "share": 0.1, "nitrogen": 0}, "what": "one cell of amorphous Sc₀.₉Zr₀.₁O₁.₅₅", "formula": "Sc36Zr4O62", "method": "Quenched from the melt with the learned potential PET-MAD, which also gave the vibrations, and relaxed with its cell in r²SCAN (our DFT code). The gap with vibrations is from one snapshot, so its difference from the gap at rest is noisy. A gap is at Γ. It passes over one filled level for every 20 anions, and up to as many empty ones that are spread over fewer than ten atoms. Our DFT code is version 0.2.0, and VASP is version 6.6.1, in our patched build r10. PET-MAD gives forces in two ways, as the gradient of its energy and by a quicker direct prediction, which needn't agree with it. This cell was quenched with the gradient, and the glasses in the method's own check against measurements with the direct forces. The optical permittivity is from r²SCAN in VASP.", "check_against_measurements": {"summary": "This method failed its check, against internal photoemission from one group on 12 channels and photoemission from seven groups on silicon. Between channels, a change in the insulator's conduction edge over the channel's valence edge was 0.68 eV off (root mean square), where 0.5 was allowed and predicting no change gives 0.70. A change of insulator was 0.69 eV off for electrons, against 0.64, and 0.87 for holes, against 0.92. Without silica, both were about twice as far off as predicting no change. Against internal photoemission, the conduction edges of insulators other than silica lay 0.5 eV too low on silicon, on average, and 0.5 eV too high on germanium. Barriers for holes were 0.7 eV too high on average, and Al₂O₃'s and HfO₂'s on silicon 0.9 to 2.3 eV too high. Nine of the alloy channels weren't compared, SiGe among them. The channel's gap, which the barrier for electrons subtracts, is unchecked, as are the density, the permittivity and the bonds.", "properties": {}}, "caveats": ["By our own rule, a cell is partly crystallised if its cations' strongest Bragg peak is over half a perfect crystal's. Glassy ones have 0.15 to 0.4 of it, and some lie between.", "The hybrid's gaps of these glasses can miss those of real films by about 2 eV either way. Silica's is 9.9 eV against a measured 8.9 (Afanas'ev and Stesmans, 2000)."], "quench_ps": 14.4, "partly_crystallised": false, "density_g_cm3": 3.847, "optical_permittivity_zz": 4.163, "gap_ev": {"r2scan": 4.167, "hse06": 5.369, "dielectric_dependent_pbe0": 6.037, "dielectric_dependent_pbe0_with_vibrations": 5.717}, "cations": {"Sc": {"anions_around": 5.833, "median_bond_angstrom": 2.098}, "Zr": {"anions_around": 6.75, "median_bond_angstrom": 2.129}}, "largest_force_left_ev_angstrom": 0.023, "structure_from_learned_potential": {"lattice_angstrom": [[10.872, 0.0, 0.0], [0.0, 10.872, 0.0], [0.0, 0.0, 10.872]], "sites_fractional": [["O", 0.6194, 0.7287, 0.1291], ["Sc", 0.8115, 0.4804, 0.5413], ["Sc", 0.5746, 0.9434, 0.6063], ["Sc", 0.7826, 0.7109, 0.7431], ["O", 0.4556, 0.7757, 0.3543], ["O", 0.016, 0.159, 0.4427], ["O", 0.2235, 0.3321, 0.1737], ["Sc", 0.3935, 0.0914, 0.0842], ["Sc", 0.5962, 0.4536, 0.7507], ["Sc", 0.2605, 0.7088, 0.4178], ["O", 0.7486, 0.2937, 0.1717], ["O", 0.0846, 0.0083, 0.2112], ["Sc", 0.4633, 0.395, 0.0239], ["Sc", 0.2678, 0.5727, 0.8046], ["O", 0.7537, 0.1867, 0.9414], ["O", 0.9325, 0.3432, 0.6551], ["O", 0.4999, 0.2466, 0.1363], ["O", 0.6394, 0.6063, 0.8541], ["Sc", 0.509, 0.7148, 0.7737], ["O", 0.5365, 0.0558, 0.9587], ["Sc", 0.026, 0.7794, 0.8749], ["Sc", 0.1043, 0.1338, 0.8645], ["O", 0.8535, 0.7184, 0.9117], ["O", 0.65, 0.0995, 0.7063], ["O", 0.6645, 0.599, 0.6151], ["Sc", 0.9993, 0.7143, 0.5408], ["O", 0.0553, 0.8377, 0.044], ["Sc", 0.2303, 0.5089, 0.1219], ["O", 0.0594, 0.5478, 0.1341], ["Sc", 0.3137, 0.1333, 0.5911], ["O", 0.7504, 0.957, 0.031], ["O", 0.8577, 0.6305, 0.4264], ["Sc", 0.7431, 0.7056, 0.2916], ["O", 0.1858, 0.4464, 0.6721], ["O", 0.375, 0.5692, 0.4667], ["O", 0.3782, 0.9024, 0.1069], ["O", 0.182, 0.7401, 0.5932], ["Sc", 0.892, 0.288, 0.0155], ["O", 0.8491, 0.4527, 0.9186], ["O", 0.9766, 0.906, 0.4763], ["O", 0.3988, 0.0254, 0.7203], ["Zr", 0.9933, 0.4604, 0.8002], ["Sc", 0.0291, 0.9797, 0.65], ["O", 0.0465, 0.3124, 0.8978], ["Zr", 0.9757, 0.5355, 0.2895], ["O", 0.8129, 0.5668, 0.1928], ["Sc", 0.3456, 0.4261, 0.577], ["O", 0.564, 0.0092, 0.2083], ["O", 0.2444, 0.1375, 0.9889], ["Sc", 0.5343, 0.6688, 0.4924], ["O", 0.691, 0.3451, 0.633], ["O", 0.2811, 0.6755, 0.1959], ["Sc", 0.5889, 0.2276, 0.5129], ["O", 0.0924, 0.6468, 0.3842], ["O", 0.8252, 0.0815, 0.247], ["O", 0.2619, 0.2896, 0.4695], ["O", 0.9822, 0.4013, 0.4209], ["O", 0.4463, 0.2688, 0.6395], ["O", 0.2093, 0.9855, 0.5533], ["Sc", 0.1161, 0.0021, 0.3903], ["O", 0.5274, 0.3291, 0.8679], ["O", 0.3198, 0.4962, 0.9607], ["O", 0.5124, 0.325, 0.3853], ["O", 0.146, 0.1743, 0.6824], ["O", 0.6031, 0.5829, 0.3384], ["Sc", 0.1264, 0.1772, 0.1381], ["Sc", 0.8095, 0.9606, 0.3974], ["Sc", 0.4238, 0.96, 0.3263], ["Sc", 0.8133, 0.2015, 0.6563], ["O", 0.0948, 0.6092, 0.8556], ["O", 0.6085, 0.486, 0.0779], ["Sc", 0.6737, 0.1367, 0.1096], ["Sc", 0.7521, 0.5912, 0.011], ["O", 0.9824, 0.2934, 0.1878], ["Sc", 0.467, 0.6497, 0.2149], ["O", 0.1316, 0.9338, 0.7978], ["Sc", 0.5034, 0.159, 0.8024], ["O", 0.3405, 0.7456, 0.8305], ["O", 0.7633, 0.1354, 0.4872], ["Sc", 0.0878, 0.3043, 0.5495], ["Zr", 0.8761, 0.2443, 0.3314], ["O", 0.4351, 0.5387, 0.7114], ["Sc", 0.2819, 0.8675, 0.6948], ["O", 0.4556, 0.7977, 0.6128], ["O", 0.9345, 0.8197, 0.699], ["O", 0.9053, 0.0739, 0.7543], ["O", 0.2436, 0.8772, 0.3351], ["O", 0.6497, 0.8529, 0.7681], ["O", 0.6773, 0.8538, 0.4731], ["Sc", 0.3521, 0.2924, 0.2939], ["O", 0.7493, 0.372, 0.3941], ["O", 0.9132, 0.5837, 0.6656], ["O", 0.8503, 0.8452, 0.2575], ["Sc", 0.2075, 0.8432, 0.1524], ["Sc", 0.5744, 0.8923, 0.0675], ["Sc", 0.9246, 0.9548, 0.1224], ["O", 0.3115, 0.1109, 0.2582], ["O", 0.4807, 0.0622, 0.4806], ["Zr", 0.6229, 0.4109, 0.2538], ["O", 0.9876, 0.1123, 0.0142], ["O", 0.417, 0.4667, 0.2081], ["Sc", 0.7506, 0.0212, 0.8587]]}, "structure_after_r2scan": {"lattice_angstrom": [[10.784, -0.05, 0.208], [-0.05, 10.992, 0.002], [0.208, 0.002, 10.839]], "sites_fractional": [["O", 0.6224, 0.7279, 0.1279], ["Sc", 0.7865, 0.5013, 0.5479], ["Sc", 0.566, 0.9461, 0.6149], ["Sc", 0.7762, 0.7187, 0.7506], ["O", 0.4562, 0.773, 0.3501], ["O", 0.0178, 0.155, 0.4403], ["O", 0.2611, 0.3148, 0.1517], ["Sc", 0.4038, 0.0847, 0.0864], ["Sc", 0.586, 0.4486, 0.7683], ["Sc", 0.255, 0.7047, 0.4155], ["O", 0.7617, 0.2971, 0.1748], ["O", 0.0924, 0.0038, 0.2042], ["Sc", 0.4477, 0.3824, 0.0428], ["Sc", 0.2633, 0.5671, 0.8229], ["O", 0.762, 0.1888, 0.9481], ["O", 0.9298, 0.35, 0.6389], ["O", 0.5099, 0.2373, 0.1445], ["O", 0.6323, 0.6057, 0.8594], ["Sc", 0.5032, 0.7094, 0.7713], ["O", 0.5462, 0.0538, 0.9539], ["Sc", 0.022, 0.7784, 0.8739], ["Sc", 0.1205, 0.1336, 0.8582], ["O", 0.847, 0.7197, 0.9164], ["O", 0.6361, 0.1102, 0.7045], ["O", 0.6496, 0.6154, 0.6225], ["Sc", 0.9911, 0.7228, 0.5392], ["O", 0.0583, 0.8317, 0.0427], ["Sc", 0.2279, 0.4993, 0.1445], ["O", 0.0557, 0.536, 0.1438], ["Sc", 0.3103, 0.1301, 0.5866], ["O", 0.7573, 0.959, 0.0267], ["O", 0.8487, 0.643, 0.4284], ["Sc", 0.7412, 0.7123, 0.2848], ["O", 0.1796, 0.4442, 0.676], ["O", 0.3712, 0.5733, 0.4786], ["O", 0.3825, 0.8988, 0.0996], ["O", 0.1723, 0.7475, 0.5882], ["Sc", 0.9045, 0.2873, 0.0114], ["O", 0.8487, 0.449, 0.917], ["O", 0.9729, 0.9094, 0.4754], ["O", 0.3889, 0.0224, 0.7191], ["Zr", 0.9923, 0.4588, 0.787], ["Sc", 0.0235, 0.9841, 0.6478], ["O", 0.0499, 0.312, 0.8832], ["Zr", 0.9637, 0.534, 0.3001], ["O", 0.8053, 0.5677, 0.1905], ["Sc", 0.3429, 0.4269, 0.5851], ["O", 0.565, 0.0039, 0.2054], ["O", 0.2701, 0.1373, 0.9708], ["Sc", 0.5273, 0.6762, 0.4913], ["O", 0.681, 0.3559, 0.6326], ["O", 0.2837, 0.6697, 0.2009], ["Sc", 0.5813, 0.2212, 0.5247], ["O", 0.0854, 0.6456, 0.386], ["O", 0.8302, 0.0853, 0.2437], ["O", 0.2734, 0.2882, 0.4701], ["O", 0.0252, 0.3906, 0.3935], ["O", 0.4355, 0.2664, 0.6496], ["O", 0.2093, 0.9838, 0.5465], ["Sc", 0.12, 0.9996, 0.3849], ["O", 0.5149, 0.3235, 0.8809], ["O", 0.3188, 0.5029, 0.9804], ["O", 0.5364, 0.3201, 0.3857], ["O", 0.1406, 0.1702, 0.6737], ["O", 0.6047, 0.5858, 0.3441], ["Sc", 0.1413, 0.1697, 0.1299], ["Sc", 0.8098, 0.9684, 0.3961], ["Sc", 0.4251, 0.955, 0.3296], ["Sc", 0.8086, 0.2116, 0.6508], ["O", 0.0849, 0.6081, 0.8497], ["O", 0.5972, 0.486, 0.0855], ["Sc", 0.6829, 0.1378, 0.1178], ["Sc", 0.7486, 0.5859, 0.01], ["O", 0.0004, 0.2785, 0.1763], ["Sc", 0.4702, 0.6398, 0.2131], ["O", 0.1241, 0.9383, 0.7955], ["Sc", 0.48, 0.1573, 0.8093], ["O", 0.3291, 0.7399, 0.8285], ["O", 0.7626, 0.1536, 0.4805], ["Sc", 0.0907, 0.3016, 0.5397], ["Zr", 0.8905, 0.2482, 0.3274], ["O", 0.4284, 0.5309, 0.7232], ["Sc", 0.2747, 0.8644, 0.6931], ["O", 0.4491, 0.7999, 0.6152], ["O", 0.9289, 0.8228, 0.7016], ["O", 0.8889, 0.0774, 0.74], ["O", 0.2429, 0.8708, 0.3309], ["O", 0.6389, 0.8552, 0.7734], ["O", 0.6711, 0.8688, 0.4752], ["Sc", 0.3705, 0.2826, 0.2976], ["O", 0.7914, 0.4046, 0.3814], ["O", 0.9004, 0.5876, 0.6646], ["O", 0.8505, 0.852, 0.2569], ["Sc", 0.2117, 0.8352, 0.1489], ["Sc", 0.5823, 0.8892, 0.0627], ["Sc", 0.9305, 0.9558, 0.1168], ["O", 0.3144, 0.1028, 0.2628], ["O", 0.4773, 0.0632, 0.4813], ["Zr", 0.6409, 0.4193, 0.2557], ["O", 0.0044, 0.1087, 0.0061], ["O", 0.4145, 0.4614, 0.2294], ["Sc", 0.7375, 0.0323, 0.8579]]}, "run_times": ["r²SCAN and HSE06 on the channel's crystal in our DFT code (8 atoms): 26 s on 16 vCPUs (Intel Xeon).", "melt and quench of the insulator on the channel with PET-MAD, 10 runs (224 atoms): 572 to 1,196 s each on 16 vCPUs (AMD EPYC, Intel Xeon).", "r²SCAN relaxation of the stack in our DFT code, 10 runs (224 atoms): 102 to 228 s each on 16 vCPUs (AMD EPYC, Intel Xeon).", "melt, quench and vibrations of the glass with PET-MAD, on its energy's gradient, 6 runs (102 atoms): 2,835 to 3,327 s each on 4 vCPUs (AMD EPYC).", "r²SCAN relaxation of the glass in our DFT code, 6 runs (102 atoms): 79 to 308 s each on 16 vCPUs (AMD EPYC, Intel Xeon).", "levels of the glass in our DFT code, once with HSE06 and twice with dielectric-dependent PBE0, 6 runs (102 atoms): 194 to 347 s each on 16 vCPUs (AMD EPYC, Intel Xeon)."]}